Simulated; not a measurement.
{"title": "Cl₂ breaking its Cl–Cl bond, on bare cubic TaN(100), distorted", "sort": "an etchant's dissociation", "process": "chemical etching, by neutral molecules or atoms in a vacuum, with no ions, light or solvent", "equation": "the surface + Cl₂(g) → 2 Cl (each on 1 Ta)", "notation": "A star marks an atom that is bound to the rest of the solid, a dot a dangling bond, and (g) one molecule or atom in the gas.", "surface": "bare cubic TaN(100), distorted.", "molecules": ["Cl₂, chlorine"], "series": [{"series": "A molecule breaks one of its bonds on a bare surface (the surface: bare cubic TaN(100), distorted)", "what_changes": "the etchant", "here": "Cl₂"}, {"series": "A molecule breaks one of its bonds on a bare surface (the etchant: Cl₂)", "what_changes": "the surface and its site", "here": "bare cubic TaN(100), distorted"}], "method": {"slab": "The slab was cut from the bulk crystal, with 3 atomic layers. The lowest is held at the bulk's places. The best arrangements from annealing with the learned potential PET-MAD-S were at most 0.01 eV lower in DFT. For this record DFT relaxed all but the 32 held atoms of the slab's 96 (Ta₄₈N₄₈), in a periodic cell of 12.41 by 12.41 Å at 90° (1.54 nm²) that is 22.5 Å high.", "dft": "Plane-wave PAW DFT, with a cutoff of 510 eV (around which the plane waves fade out), a 3×3 mesh of k-points centred on Γ, Gaussian smearing of 0.2 eV and a dipole correction. Each gas is one molecule in a box, at the same cutoff. Structures were converged on r²SCAN+rVV10's own forces, to 0.03 eV/Å unless a doubt says otherwise, by our optimiser, in which a learned potential only chooses the next point. Each energy is then a single point with a search for lower electronic states, magnetic ones included. The values in rev-vdW-DF2 and RPBE are such single points on r²SCAN+rVV10's structures, and not those methods' own minima or saddles. RPBE has no dispersion term, so can put a state that dispersion binds, as it does a large adsorbed molecule, far too high.", "search": "Paths were searched with the potential PET-MAD (PET-MAD-S 1.6, learned from r²SCAN without spin), with D3(BJ) added. From 8 choices of reacting atoms it relaxed 80 poses with the bonds half made, tried to climb from 16 of them to saddles, and drove the bonds from 10 other starts, and found 10 paths, repeats included. The choices were of these sorts: with only Cl drawn to Ta; with Cl drawn to Ta and Cl to N; with Cl drawn to Ta and Cl to Ta. One of the lowest paths was then tried in DFT. A lower path, or another reaction altogether, may exist. Any barrier between the gas and the path's start wasn't searched for in DFT. Beside those counts, a second search from 40 new starts, with another learned potential, offered DFT no further path. The lowest product was sought from poses of the whole gas, and then by 366 relaxations in another learned potential, with the fragments set down at random sites or as in like cases' products. DFT relaxed 4 of the forms that those searches gave. The times that are listed leave out those searches' runs on the potentials.", "zero_point_terms": "They are harmonic, from the vibrations of 8 atoms at and around the reacting bonds, with all the others held.", "warnings": "The optimiser's points go through the program's interface for dynamics, which can warn of a trajectory's energy whenever the search jumps to an unrelated structure. A real change of electronic state at a given structure shows against its single point, and is then listed as a doubt."}, "known_errors": ["This sort of step hasn't been checked against measurements. Where 17 saddles from the same search were set against experiments, mostly for small molecules on silicon and metals, r²SCAN+rVV10's energy from the gas was off by 0.38 eV on average (70% of their mean size), and too low in 16. In a related check of 14 measured bonds of H, O, Cl and I atoms to metals, r²SCAN+rVV10 overbound by a mean 12% (28% in the four with a halogen), where RPBE erred by 5%.", "In a random 44 steps with a whole barrier, a harder search from another seed moved that by a mean 0.04 eV (3%), and lowered no highest saddle by over 0.05 eV, but in two it found only a barrier 0.3 or 0.5 eV (5 or 48%) higher. Of eight with a partial or stray path, it lowered one by 1.05 eV (75% of those barriers' mean). Of 11 with no barrier, it gave a saddle in one. ", "Energies are electronic ones, extrapolated to no smearing, with no zero-point, thermal or entropy terms and no spin–orbit coupling. They hold for this slab and coverage, and the slab's size wasn't varied for this case."], "doubts": ["Real cubic TaN has vacancies. This perfect, thin slab distorts, which lifts one top N in four and lowers the energy by about 0.17 eV for each top Ta. That pattern is this cell's, not a measured one, and an adsorbate can change it.", "Some of these results are doubtful; see the notes after them."], "reacting_bonds": {"mechanism_searched": "One Cl–Cl bond parts. The halves were drawn towards open atoms of the surface, but are free to end anywhere, or to part further.", "site_and_mechanism": "with only Cl drawn to Ta", "bonds_to_break": ["Cl97–Cl98"], "pairs_that_the_search_drew_together": ["Ta65–Cl97"]}, "outcome": "No barrier was found along this path. DFT followed it downhill to the reacted state. It starts 0.75 eV below the reactants apart, with the gas's nearest atom 3.8 Å from one of the surface's. The lowest product found is another form of 2 Cl (each on 1 Ta).", "values": [{"quantity": "barrier from the path's start to its end", "definition": "No saddle was found, in r²SCAN+rVV10. The other methods didn't test that.", "eV": {"r²SCAN+rVV10": 0.0}}, {"quantity": "reaction energy", "definition": "The energy of the path's end less that of the reactants apart. It's negative where the step releases energy. The product is the minimum in which this path ends, and may not be the lowest.", "eV": {"r²SCAN+rVV10": -6.19, "rev-vdW-DF2": -5.41, "RPBE": -4.51}, "agreement": "The slab's 2 methods with dispersion agree on the sign, and span 0.78 eV, or 13% of r²SCAN+rVV10's value. RPBE, without dispersion, has the same sign as r²SCAN+rVV10.", "zero_point_term_to_add_eV": {"r²SCAN+rVV10": 0.05}}, {"quantity": "reaction energy to the lowest product found", "definition": "The energy of the same bond's splitting, to the lowest product of a separate search over sites and conformers, which a learned potential proposed and DFT relaxed. No path to that product was calculated. This case's series take this value. In it Cl97 is bonded to Ta66; Cl98 is bonded to Ta68.", "eV": {"r²SCAN+rVV10": -6.53, "rev-vdW-DF2": -5.87, "RPBE": -5.19}, "agreement": "The slab's 2 methods with dispersion agree on the sign, and span 0.66 eV, or 10% of r²SCAN+rVV10's value. RPBE, without dispersion, has the same sign as r²SCAN+rVV10."}], "notes": ["In rev-vdW-DF2 the atoms' moments differ much from r²SCAN+rVV10's in the surface before the step and the path's end.", "In RPBE the atoms' moments differ much from r²SCAN+rVV10's in the surface before the step."], "states": {"about": "All of these are r²SCAN+rVV10's, unless a key names another method. An atom's number is its place in the cell, and a bonded neighbour is any atom within about 1.3 times the sum of the covalent radii, which at a saddle can be a mere contact. Energies count from the surface before the step, with any arriving gas far away. Atoms' moments are Hirshfeld's. Where a molecule has no bound empty level, its LUMO is a state of its box. A d band's centre is taken from 10 eV below the Fermi level to 5 eV above. The dipole is the whole cell's, and is positive where its positive end is on top.", "in_order": [{"state": "the surface before the step", "is": "a minimum", "bonded_neighbours_Å": {"Ta65": "N49 2.13, N81 2.15, N84 2.21, N93 2.26, N96 2.31"}, "bader_charges_e": {"Ta65": 1.81}, "moments_muB": {"cell": 0.12, "Ta65": 0.01}, "work_function_eV": 3.34, "d_band_centres_from_the_fermi_level_eV": {"Ta65": -0.02}, "dipole_e_Å": 0.33}, {"state": "the arriving gas", "is": "a molecule of Cl₂", "lengths_Å": {"Cl97–Cl98": 1.99}, "bonded_neighbours_Å": {"Cl97": "Cl98 1.99", "Cl98": "Cl97 1.99"}, "bader_charges_e": {"Cl97": 0.0, "Cl98": 0.0}, "homo_lumo_gap_eV": {"r²SCAN+rVV10": 3.47}}, {"state": "the path's start", "is": "no minimum, but the point from which DFT's free relaxation began, as the potential's search placed it", "energy_eV": -0.75, "lengths_Å": {"Cl97–Cl98": 2.56, "Ta65–Cl97": 3.87}}, {"state": "the path's end", "is": "a minimum", "energy_eV": -6.19, "lengths_Å": {"Cl97–Cl98": 3.46, "Ta65–Cl97": 2.38}, "bonded_neighbours_Å": {"Ta65": "N96 2.19, N84 2.22, N49 2.27, N81 2.28, N93 2.28, Cl97 2.38", "Cl97": "Ta65 2.38", "Cl98": "Ta68 2.38"}, "bader_charges_e": {"Ta65": 2.08, "Cl97": -0.65, "Cl98": -0.65, "sum over the atoms from the gas": -1.3}, "moments_muB": {"cell": -0.81, "Ta65": 0.0, "Cl97": 0.0, "Cl98": 0.0}, "work_function_eV": 4.06, "dipole_e_Å": -0.19, "other_bonds_since_the_reactants": "Ta68–Cl98 formed"}]}, "structures": {"about": "Positions in Å of the reacting groups and the atoms that hold them, with the vacuum along +z. The minima and saddles are r²SCAN+rVV10's. The slab is periodic in its plane, so two bonded atoms may be printed a cell apart.", "the path's start": "N49 4.46 4.85 8.12; Ta65 4.71 4.63 10.23; Ta68 4.63 1.59 10.20; N81 6.20 6.24 10.46; N84 6.24 3.07 10.50; N93 3.12 6.18 10.46; N96 3.08 3.13 10.49; Cl97 4.75 5.83 13.91; Cl98 4.44 3.64 15.20", "the path's end": "N49 4.40 4.73 8.10; Ta65 4.67 4.57 10.36; Ta68 4.62 1.62 10.35; N81 6.23 6.24 10.34; N84 6.29 3.05 10.44; N93 3.08 6.21 10.37; N96 3.01 3.15 10.47; Cl97 4.75 4.82 12.72; Cl98 4.58 1.37 12.71"}, "notes_on_the_results": {"doubts": ["The program warned of the electronic state or energy of the lowest product (changed order, unconfirmed state).", "The program warned of the electronic state or energy of the path's start (unconfirmed state).", "The program warned of the electronic state or energy of the path's end (changed order)."]}, "run_times": ["search for the step's paths with the learned potential PET-MAD and D3(BJ) (98 atoms): 390 s on 16 vCPUs (Intel Xeon).", "starts for a second search with the learned potential PET-MAD and D3(BJ) (98 atoms): 174 s on 8 vCPUs (AMD EPYC).", "searches for saddles and their ends with a learned potential, and not DFT (98 atoms): 11 s on one shared H100.", "r²SCAN+rVV10 relaxation, with the learned potential PET-MAD choosing the steps (96 atoms): 285 s on 16 vCPUs (AMD EPYC).", "a run of the DFT code that needed more memory (96 atoms): 7,066 s on 16 vCPUs (AMD EPYC).", "r²SCAN+rVV10 single point, with a search for lower electronic states, 7 runs (96 to 98 atoms): 2,856 to 4,841 s each on 32 vCPUs (AMD EPYC, AMD EPYC 9755, Intel Xeon, Intel Xeon 6975P-C, Intel Xeon Platinum 8488C).", "r²SCAN+rVV10 relaxation of a molecule in the DFT code, with the learned potential PET-MAD choosing the steps (2 atoms): 10 s on 8 vCPUs (AMD EPYC).", "r²SCAN+rVV10 single point of a molecule in the DFT code, with a search for lower electronic states (2 atoms): 13 s on 8 vCPUs (AMD EPYC).", "r²SCAN+rVV10 search for saddles and their ends in the DFT code, with the learned potential PET-MAD choosing the steps (98 atoms): 7,392 s on 32 vCPUs (Intel Xeon).", "r²SCAN+rVV10 relaxation, with the learned potential PET-MAD choosing the steps, 4 runs (98 atoms): 4,580 to 11,082 s each on 32 vCPUs (AMD EPYC 9755, Intel Xeon 6975P-C).", "rev-vdW-DF2 single point, with a search for lower electronic states, 3 runs (96 to 98 atoms): 418 to 2,026 s each on 32 vCPUs (AMD EPYC, Intel Xeon, Intel Xeon 6975P-C).", "RPBE single point, with a search for lower electronic states, 3 runs (96 to 98 atoms): 628 to 1,828 s each on 32 vCPUs (AMD EPYC, Intel Xeon, Intel Xeon Platinum 8375C).", "rev-vdW-DF2 single point of a molecule in the DFT code, with a search for lower electronic states (2 atoms): 9 s on 8 vCPUs (AMD EPYC).", "RPBE single point of a molecule in the DFT code, with a search for lower electronic states (2 atoms): 5 s on 8 vCPUs (AMD EPYC).", "r²SCAN+rVV10 force constants by finite differences in the DFT code (98 atoms): 5,090 s on 32 vCPUs (AMD EPYC).", "r²SCAN+rVV10 force constants by finite differences in the DFT code (2 atoms): 23 s on 8 vCPUs (AMD EPYC).", "r²SCAN+rVV10 force constants by finite differences in the DFT code (96 atoms): 2,841 s on 16 vCPUs (Intel Xeon)."]}